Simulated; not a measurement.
{"formula": "Pt2AlO6", "space_group": "Pnnm", "property": "orbital make-up of the electronic states", "method": {"name": "r²SCAN, with Löwdin's projections of the states", "program": "our DFT code", "known_error": "In our tests on 61 crystals, our DFT code and VASP agreed within 0.05 eV on a centre and 1 point on a share nine times in ten, but another choice of orbitals often changes a share by 10 to 60% of itself, and typically moves a centre by 0.1 eV, or by 0.3 for an early metal's d and 0.7 for a metal's p."}, "notes": ["Our DFT code projects the states on free atoms' orbitals, made orthogonal by Löwdin's method, and our own script averages over energy, so counts and shares are approximate.", "A shell's centre is the mean energy of the middle 80% of its filled states, over all its element's atoms, and its marks are the means around their 10% and 90% points. Its count includes its share of the bonds, so a formally empty shell has one too.", "What a shell has below the lowest energy that is counted, as in the 2s bands of N, O and F, is left out, so its count can be short.", "Energies are from the Fermi level, and states are counted down to −12 eV. A shell may have gaps between its marks, so its centre is a mean and needn't be a level. Weight in a distant band can pull a mark far out, and the centre too.", "Densities of states are of both spins, and are converged to about 5%, except beside narrow peaks and in dips. Those at the Fermi level are averaged over about 0.1 eV, so beside a steep edge they take in its tail.", "The rest of the states lies in shells that aren't named, such as most elements' outer s, or in no orbital, as between the atoms. Most metals' empty p shells aren't projected on, so their neighbours' counts and shares take in part of that weight.", "These states are calculated without spin–orbit coupling, which would split Pt 5d.", "The remaining notes are on the crystal's structure and ground state.", "Without a U, r²SCAN can turn an insulating oxide or halide with moments into a metal.", "r²SCAN can give a metal moments that are too large, or that the real one lacks, and can choose the wrong order."], "values": {"filled_shells": {"Pt 5d": {"electrons_per_atom": 7.5, "centre_eV": -4.38, "lower_mark_eV": -7.8, "upper_mark_eV": -1.0}, "Al 3p": {"electrons_per_atom": 0.6, "centre_eV": -5.37, "lower_mark_eV": -7.9, "upper_mark_eV": -1.7}, "O 2p": {"electrons_per_atom": 4.9, "centre_eV": -4.14, "lower_mark_eV": -7.5, "upper_mark_eV": -1.1}}, "states_at_the_fermi_level_per_eV_per_atom": 0.41, "mean_states_per_eV_per_atom_in_ranges_from_the_fermi_level": {"−1.5 to 0 eV": 0.48, "−0.3 to 0 eV": 0.44, "0 to 0.3 eV": 0.35, "0 to 1.5 eV": 0.077}, "shares_at_the_fermi_level_percent": {"O 2p": 63, "Pt 5d": 34, "the rest": 2}, "states_at_the_fermi_level_per_eV_per_atom_of_its_element": {"Pt 5d": 0.63, "Al 3p": 0.016, "O 2p": 0.39}}, "structure": {"cell": {"a": 4.303, "b": 5.029, "c": 8.646}, "sites": [["Pt", "4e", 0, 0, 0.178], ["Al", "2c", 0, 0.5, 0], ["O", "4g", 0.217, 0.176, 0], ["O", "8h", 0.2412, 0.6632, 0.1566]], "relaxed_in": "r²SCAN", "starting_structure": "a calculated one from the Alexandria database"}, "ground_state": {"method": "r²SCAN", "program": "our DFT code", "energy_above_hull_meV_per_atom": 60, "magnetic_order": "ferromagnetic", "kind_of_order_is_decided_in_this_method": false}, "notes_on_the_results": {"notes": ["Within 1.5 eV of the Fermi level the density of states, per eV and atom and averaged over about 0.1 eV, is highest (0.59) at −1.25 eV. Unaveraged, it is under 0.002, as in a gap or a very light band, from about +0.42 to +1.37 eV."]}, "run_times": {"this_property": ["Our DFT code, r²SCAN single point with density of states (18 atoms, 224 k-points, 1,560-point k-mesh for the density of states, spin-polarised): 58 s on 16 vCPUs (AMD EPYC)."]}}